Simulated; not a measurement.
{"formula": "TlCoScF6", "space_group": "C2/m", "property": "magnetic ground state among collinear orders", "method": {"name": "r²SCAN+U (U = 2.3 eV on Co)", "program": "dft", "known_error": "On oxides and halides with a U in our tests, it told rightly whether a magnet has a net moment or is an antiferromagnet in 158 of 184, missed measured ordered moments by 0.3 μB on average, and gave an order to 10 of 11 that really have none. Its competing phases and elements may have used any of our builds. Put on one zero, their energies agreed within 0.13 meV per atom in nine of ten, but about one magnetic run in fifty ended in another state."}, "notes": ["The moments are spins alone, and a site's is that within a sphere whose radius is about 0.4 of its atom's shortest bond.", "The values with spin–orbit coupling rest on a further run, with no atom moved and the spins started along c. All the others leave it out.", "In our tests on five chlorides and bromides, the gap in r²SCAN with a U was up to 1.5 eV too narrow. We have tested no fluoride, whose gap may be several eV too narrow.", "With spin–orbit coupling a gap in r²SCAN+U is usually too narrow, so it needn't be nearer the real one than the gap without.", "With a U, an order of the d orbitals can distort a crystal far more than it really does."], "caution": "Some of these results are doubtful; see the notes after them.", "structure": {"cell": {"a": 13.239, "b": 7.371, "c": 7.633, "beta": 125.2}, "sites": [["Tl", "4i", 0.4502, 0, 0.7035], ["Co", "4e", 0.25, 0.25, 0], ["Sc", "2a", 0, 0, 0], ["Sc", "2c", 0, 0, 0.5], ["F", "4i", 0.0658, 0, 0.3159], ["F", "4i", 0.3176, 0, 0.0612], ["F", "8j", 0.1173, 0.1998, 0.0537], ["F", "8j", 0.1171, 0.1999, 0.682]], "relaxed_in": "r²SCAN+U (U = 2.3 eV on Co)", "starting_structure": "a calculated one from the Alexandria database"}, "values": {"magnetic_order": "antiferromagnetic", "kind_of_order_is_decided_in_this_method": true, "net_moment_μB_per_formula_unit": 0.0, "site_moments_μB": {"Co": [2.62, -2.62]}, "with_spin_orbit": {"sizes_of_spin_moments_μB": {"Co": 2.62}}, "without_it_on_the_same_k_points": {"sizes_of_spin_moments_μB": {"Co": 2.62}}, "list_of_orders": [{"order": "spins opposed in all of the Co–Co pairs at 3.68 Å and none at 6.62 Å", "energy_meV_per_magnetic_atom": -4.4}, {"order": "spins opposed in all of the Co–Co pairs at 3.68 Å and half at 6.62 Å", "energy_meV_per_magnetic_atom": -4.4}, {"order": "the ground state's order (spins opposed in all of the Co–Co pairs at 3.68 Å and all at 6.62 Å)", "energy_meV_per_magnetic_atom": -4.4}, {"order": "spins opposed in half of the Co–Co pairs at 3.68 Å and half at 6.62 Å", "energy_meV_per_magnetic_atom": -2.2}, {"order": "parallel spins", "energy_meV_per_magnetic_atom": 0}]}, "ground_state": {"method": "r²SCAN+U", "program": "dft", "energy_above_hull_meV_per_atom": 31}, "notes_on_the_results": {"notes": ["By their coarse meshes of k-points, the list's energies can be several meV off.", "The crystal's relaxation began in space group Imma with 18 atoms in the primitive cell, and didn't keep that symmetry.", "Spins are opposed in all of the Co–Co pairs at 3.69 Å. The spins form alternating (110) layers, 3.0 Å apart.", "This is the lowest state found from ten collinear starts. The list's distances and energies, per Co, are from rougher runs with fewer k-points, on the structure relaxed from parallel spins. With the two compared states relaxed and with the full k-points, this state lies 4.5 meV per Co below parallel spins. The list leaves out further states, from −0.4 up.", "The electrons with a U may settle in several states, and this is the lowest that a search found in this cell. The orbitals with a U have less symmetry than the starting structure, and the atoms were free to follow."]}}